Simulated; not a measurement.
{"film": "amorphous Ga–Zn oxide (Ga:Zn = 5:1)", "defect": "one added Cl", "series": "Added Cl atoms in amorphous Ga–Zn oxide (Ga:Zn = 5:1), from site to site", "method": "Plane-wave PAW DFT in our DFT code, at the one k-point (¼, ¼, ¼) and at the film's own fixed lattice. r²SCAN found the structures, with the middle of a smooth cutoff at 330 eV in the searches and then at 540 eV. HSE06, DD-PBE0 and HISS are single points at those structures, at 510 eV. DD-PBE0 has 1/ε∞ = 0.309 of exact exchange, by the film's calculated ε∞, and HISS is a double range-separated hybrid. An even number of electrons was relaxed without spin, and then tested for a lower magnetic state in r²SCAN, but not in the hybrids. \"HSE06, relaxed\" is no single point, but has each structure converged again in HSE06. At each charge DFT relaxed starting structures about the site. Where a first round of those gave a form of the wanted sort, with an even number of electrons, a learned potential proposed more. The lowest form of that sort was taken, which needn't be the lowest in the cell. Where hops were searched, it then settled, step by step, into any lower minimum that it reaches with its charge kept, either over less than 0.2 eV or, if that minimum is no hop away, by a way no higher than its lowest hop. The film wasn't annealed about it. Only the ion Cl⁻ was searched, between the film's atoms or in the place of an O that it pushes out. The first starts lay within about 3.5 Å of the chosen O, and were followed wherever they relaxed to. A formation energy has the Fermi level at the same method's conduction edge, counts Cl from ½Cl₂ at rest, and has Kumagai and Oba's correction for a charge's images. The edges are from a 2×2×2 mesh through Γ. Electrons that spread over more than a quarter of the atoms are the band's, and give no value. Atoms' charges and spins, lengths and harmonic wavenumbers are r²SCAN's, the last with all but the defect's own atoms held. A free energy adds the ideal gases, those atoms' modes and an O₂'s spin states, less the chosen O's three modes for each O of the film that those atoms include or replace, and no other change in the film's vibrations or edges. To see whether the glass itself had relaxed, each of r²SCAN's forms was undone and relaxed, which can miss a gain. A form one hop away wasn't, and may include one. It's the end of a hop that was recorded, and others may end lower. In, Ga and Zn count as bonded to O, F or N within 2.65, 2.35 and 2.5 Å, and to Cl within 0.35 more. Two anions are bonded within 2.1 Å, or 2.3 with Cl. A metal's count of O leaves out an added O₂. Its bond to O is broken or made if it passes that length by 0.15 Å on both sides. Coordinates are in Å from the middle of the defect's anions, or from the O that has most of a lone hole, as are a form's distances to the chosen site and to other forms. The film's change leaves out any atom that is added or taken out, with its bonds.", "film's_making": "The film is modelled by 8 cubic, periodic and stoichiometric cells of 174 atoms, with no surface and no hydrogen of their own. A learned potential cooled each from a melt, at 10 K/ps from 1,900 to 700 K, at no pressure. r²SCAN relaxed the cells to zero pressure, though a cube keeps a shear stress of about 1 GPa, and aged them: it put a vacancy (neutral, and +2) or a proton at each O, or a hydride beside each metal atom, relaxed, undid that and relaxed again, and kept any form that was over 0.04 eV lower with no O–O or metal–metal bond. A wider search can still find lower ones. A sputtered or ALD film isn't made so, and its structure may differ.", "known_errors": "At 30 sites of ten such defects in three compositions, r²SCAN's search was repeated with up to twice the starts and other random shakes. Of their 55 forms, 51 kept their energy within 0.05 eV. The other four differed by 0.3 to 0.5 eV (20 to 35% of r²SCAN's mean gap), two each way, so a search can miss a lower form. In cells four times as large, relaxed again in r²SCAN at the lower cutoff and with no new search, 55 formation energies moved by 0.13 eV, and 39 levels by 0.12 (root mean squares; both about 9% of that gap). Those of charged added O, of two holes and of two trapped electrons moved by up to 0.5. At the same structures, 16 r²SCAN levels differed in VASP by 0.04 eV, and 47 formation energies by 0.08 (root mean squares; 3 and 6% of that gap).", "lab_check": "No energy or level of this defect in an amorphous film was compared with a measurement, so those and their trends with composition are unchecked. In crystals, the enthalpies of making ZnCl₂, GaCl₃ and InCl₃ from their metals' oxides and Cl₂, with O₂ given off, were compared with measured ones, at 298 K and with r²SCAN's harmonic modes. HSE06's were 0.06 eV off for each Cl (a root mean square; 25% of these small enthalpies), within our bar of 0.2 eV, r²SCAN's 28%, DD-PBE0's 24% and HISS's 9%. HSE06's changes between metals were off by 12% of the measured changes, within our bar of 50%. None has dispersion, which would lower these open crystals, so errors may cancel there. HSE06's gap of amorphous InGaZnO₄ is 21% under measured ones, and DD-PBE0's and HISS's are 8 to 9% over.", "cell": {"atoms": "Ga60 Zn12 O102", "side_Å": 12.83, "film's_density_g/cm³": 5.2}, "site": "cell 3, site 162, an O that was chosen at random, apart from its cell's others", "cell's_gap_eV": {"r²SCAN": 2.12, "HSE06": 3.35, "DD-PBE0": 4.66, "HISS": 4.3, "HSE06, relaxed": 3.4}, "calculated_static_permittivity_in_the_correction": 11.0, "charges": [{"charge": "−1", "starting_structures": "45", "it_is": "a chloride ion", "its_anions": [{"atom": "Cl", "its_metals_(and_how_many_O_each_has)": "Ga at 2.26 Å (4 O)", "Bader_charge_e": -0.66}], "from_the_chosen_site_Å": 4.1, "film's_change": {"furthest_move": "O by 1.83 Å", "move_over_0.5_Å": "2 O", "bonds_broken": "1 Ga–O", "bonds_made": "1 Ga–O and 1 Zn–O"}, "atoms_within_3.5_Å_xyz": "Cl 0.00 0.00 0.00; Ga 0.82 0.18 2.10; O -0.63 1.58 2.37; O 1.79 2.44 -0.41; O 0.65 -2.78 -1.09; Ga 2.65 0.98 -1.28; O 2.77 -0.85 -1.13; Zn 1.43 -1.43 -2.46; O -0.06 -1.23 2.94; O -1.30 0.85 -2.90; O -2.42 -1.97 -1.05; Zn -2.62 -0.31 -2.03; O 2.55 -0.72 2.05; O 1.56 0.59 -2.91; O -2.80 -0.50 1.78; Ga -1.07 -3.13 -0.63; Ga -1.66 -1.89 2.36", "its_own_atoms'_wavenumbers_cm⁻¹": [279, 162, 139], "formation_energy_eV": {"r²SCAN": -1.68, "HSE06": -1.6, "DD-PBE0": -2.25, "HISS": -2.28, "HSE06, relaxed": -1.62}, "of_which_the_images'_correction_in_r²SCAN_eV": 0.15, "to_add_for_a_free_energy_eV": {"against": "1 bar of Cl₂", "100 °C": 0.34}}], "notes": ["At charge −1, the film doesn't go back once the defect is undone, but in r²SCAN stays 0.07 eV over where it began."], "note_on_the_runs": "A run of rough relaxations has up to four, with the time of all and the steps of the longest.", "run_times": ["rough r²SCAN relaxations of a search, in our DFT code, 14 runs (174 to 175 atoms): 55 to 1,836 s each on 4 vCPUs (AMD EPYC, Intel Xeon).", "relaxations with a learned potential, and not DFT (175 atoms): 7 s on one shared H100.", "r²SCAN relaxation and single point, in our DFT code, 3 runs (174 to 175 atoms): 240 to 388 s each on 8 vCPUs (Intel Xeon).", "single points in HSE06, DD-PBE0, HISS, with the search for lower states, in our DFT code, 2 runs (174 to 175 atoms): 42 to 65 s each on one H100.", "HSE06 relaxation and single point, in our DFT code, 2 runs (174 to 175 atoms): 24 to 27 s each on one H100.", "r²SCAN force constants by finite differences, in our DFT code, 2 runs (174 to 175 atoms): 270 to 383 s each on 8 vCPUs (AMD EPYC 9755, Intel Xeon).", "the molecule Cl₂ in each method, with its modes, in our DFT code (2 atoms): 144 s on 8 vCPUs (AMD EPYC).", "single points in r²SCAN, HSE06, DD-PBE0, HISS, with the search for lower states, in our DFT code (174 atoms): 124 s on one H100.", "single points in HSE06, with the search for lower states, in our DFT code (174 atoms): 39 s on one H100."]}